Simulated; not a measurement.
{"material": "amorphous Ta₆₃Si₃₇ oxide", "family": "optical oxide films and glasses", "design": {"base": "Ta", "second": "Si", "second_percent": 37, "third": null, "third_percent": 0, "fourth": null, "fourth_percent": 0}, "nominal_atomic_percent": {"O": 69.83, "Si": 11.16, "Ta": 19.0}, "method": "One cell of this glass, which learned potentials quenched from the melt and DFT then relaxed. One cell's values scatter about the glass's. Springs kept the hot anions from pairing. So fast a quench leaves more disorder than a real glass has, and the composition may really crystallise or unmix. VASP then calculated the cells in r²SCAN+rVV10 at one k-point, without spin. A cell counts as relaxed if no force is over 0.15 eV/Å. A learned potential proposes how the ions follow a strain or a field, and directions in which it slides are pinned. That can leave one cell's modulus a fifth too high. The moduli are Voigt's averages, an upper bound. Neighbours are counted within 1.32 times the cation's usual distance to its three nearest anions, and their means are over the cations. The mean bond length averages each kind of bond's median. The formation energy is from the elements' crystals and molecules, whose runs had their own cutoff and k-meshes, with no correction. The electrons' responses are plain r²SCAN's. The spectrum is of independent electrons on a finer mesh, with the empty bands raised by HSE06's shift. Tauc's line is fitted where α is 30,000 to 200,000 per cm, and no gap is given where it ends well below the cells' lowest transitions. The index is at 633 nm, from ε∞ in a finite field, with that spectrum's dispersion.", "check_against_measurements": {"summary": "Against measurements on dense films and bulk glasses of oxides and oxynitrides, this method's mean error, and its root-mean-square error in a change, were: density 1% low and 5% (45 cases); Young's modulus 18% low and 21% (29 cases); index 1% high and 3% (34 cases); dielectric constant κ 3% low and 37% (76 cases); Tauc gap 13% low and 23% (31 cases, and 1 with no value). Over amorphous materials of all sorts, they were 1% high and 2% for 50 bond lengths, and 1% high and 13% for 53 coordination numbers. No formation energy or thermal conductivity was compared.", "properties": {"density": {"bar": "met", "least_change_taken_as_resolved": "12%"}, "Young's modulus": {"bar": "missed, with an error in a change of 21% (23% among films), against a bar of 11% and 64% for predicting no change", "least_change_taken_as_resolved": "26%"}, "refractive index": {"bar": "missed, with an error in a change of 4.1% among films, against a bar of 3.5% and 19% for predicting no change", "least_change_taken_as_resolved": "7%"}, "dielectric constant κ": {"bar": "missed, with an error in a change of 37% (45% among films), against a bar of 15% and 90% for predicting no change", "least_change_taken_as_resolved": "57%"}, "Tauc gap": {"bar": "missed, with an error in a change of 23%, against a bar of 9% and 39% for predicting no change", "least_change_taken_as_resolved": "26%"}, "mean bond length": {"bar": "missed, with an error in a change of 2.7% among films, against a bar of 2% and 22% for predicting no change", "least_change_taken_as_resolved": "4%"}, "mean coordination number": {"bar": "missed, with an error in a change of 13% (15% among films), against a bar of 10% and 69% for predicting no change", "least_change_taken_as_resolved": "17%"}}}, "atoms_in_the_cell": {"O": 67, "Si": 11, "Ta": 18}, "density_g_per_cm3": 5.625, "youngs_modulus_gpa": 70.016, "mean_coordination": 4.897, "mean_bond_length_angstrom": 1.834, "formation_energy_ev_per_atom": -3.004, "bulk_modulus_gpa": 42.965, "shear_modulus_gpa": 28.499, "failures": [], "structure_from_the_learned_potential": {"cubic_cell_side_angstrom": 11.11, "positions_angstrom": {"O": [[9.861, 6.655, 6.985], [9.608, 8.254, 4.759], [5.15, 4.414, 8.272], [6.41, 4.263, 1.919], [3.46, 10.778, 9.456], [5.138, 8.572, 5.162], [10.242, 1.565, 4.52], [7.647, 4.872, 7.981], [9.055, 10.422, 6.175], [0.075, 4.269, 2.946], [6.165, 10.97, 8.069], [0.777, 6.464, 4.949], [0.417, 7.215, 9.247], [5.89, 9.649, 2.839], [8.639, 0.784, 8.699], [6.704, 7.213, 3.331], [6.858, 4.436, 10.454], [9.044, 2.869, 7.157], [6.691, 2.453, 8.791], [4.787, 2.207, 1.52], [2.695, 5.204, 3.843], [2.055, 2.407, 1.934], [5.525, 4.963, 4.789], [3.474, 4.448, 1.086], [8.82, 5.046, 1.15], [0.58, 2.257, 9.732], [2.908, 4.226, 6.276], [0.918, 10.284, 9.003], [5.499, 0.12, 4.995], [10.564, 4.253, 5.664], [10.262, 4.316, 8.601], [4.911, 6.49, 6.519], [11.103, 8.825, 7.092], [9.033, 8.902, 8.541], [1.1, 5.486, 7.228], [10.229, 9.047, 11.055], [2.619, 7.477, 7.801], [10.046, 7.077, 2.474], [1.445, 2.815, 4.59], [4.26, 7.282, 2.078], [0.123, 5.08, 10.999], [10.843, 1.185, 7.493], [7.988, 5.505, 5.307], [6.419, 0.306, 10.396], [6.626, 6.572, 0.724], [7.747, 8.931, 0.961], [1.476, 10.992, 6.032], [1.343, 6.431, 1.638], [3.132, 2.277, 10.668], [9.061, 0.124, 0.487], [0.751, 8.776, 3.533], [9.695, 9.676, 2.504], [10.204, 2.042, 1.819], [1.109, 0.295, 3.294], [9.139, 2.511, 10.573], [2.568, 1.822, 8.115], [6.131, 2.325, 3.692], [3.619, 10.148, 7.032], [2.361, 8.413, 5.577], [5.178, 9.055, 0.081], [7.611, 1.481, 5.629], [3.53, 10.133, 3.769], [7.364, 7.853, 6.317], [7.513, 1.955, 1.509], [5.235, 2.573, 6.101], [2.187, 4.252, 9.29], [5.152, 8.542, 8.462]], "Si": [[2.138, 2.631, 9.47], [6.606, 4.053, 8.922], [9.128, 9.723, 0.992], [8.956, 1.69, 0.851], [3.361, 2.805, 1.069], [6.107, 1.605, 5.118], [6.217, 2.672, 2.143], [10.297, 8.423, 3.325], [5.096, 9.904, 4.193], [7.032, 0.89, 8.981], [7.219, 5.088, 0.78]], "Ta": [[6.425, 6.664, 5.026], [1.049, 7.329, 6.595], [10.735, 8.927, 9.256], [9.42, 1.177, 6.093], [10.625, 5.476, 1.679], [2.221, 11.1, 7.841], [9.046, 8.571, 6.552], [9.096, 4.922, 6.686], [9.954, 2.271, 8.84], [6.063, 8.198, 1.54], [1.293, 4.588, 5.221], [0.528, 2.078, 3.085], [3.013, 5.91, 2.183], [0.619, 5.285, 9.2], [5.169, 10.122, 9.597], [4.11, 8.235, 6.94], [4.707, 4.371, 6.416], [1.817, 10.045, 4.429]]}}, "structure_relaxed_by_dft": {"cubic_cell_side_angstrom": 11.104, "positions_angstrom": {"O": [[9.871, 6.661, 6.974], [9.603, 8.24, 4.771], [5.14, 4.404, 8.281], [6.409, 4.261, 1.935], [3.452, 10.805, 9.433], [5.126, 8.56, 5.152], [10.256, 1.569, 4.523], [7.64, 4.876, 7.986], [9.073, 10.419, 6.175], [0.078, 4.251, 2.959], [6.172, 10.962, 8.043], [0.756, 6.451, 4.942], [0.413, 7.196, 9.244], [5.899, 9.655, 2.836], [8.66, 0.777, 8.664], [6.701, 7.222, 3.317], [6.844, 4.425, 10.46], [9.028, 2.873, 7.165], [6.713, 2.45, 8.785], [4.787, 2.202, 1.527], [2.693, 5.209, 3.854], [2.057, 2.409, 1.929], [5.511, 4.966, 4.768], [3.476, 4.449, 1.092], [8.811, 5.037, 1.144], [0.598, 2.328, 9.73], [2.904, 4.211, 6.277], [0.91, 10.297, 9.015], [5.515, 0.11, 5.012], [10.555, 4.235, 5.668], [10.25, 4.331, 8.586], [4.911, 6.481, 6.516], [11.099, 8.829, 7.111], [9.021, 8.885, 8.548], [1.091, 5.464, 7.218], [10.224, 9.029, 11.061], [2.604, 7.442, 7.789], [10.037, 7.061, 2.478], [1.468, 2.802, 4.589], [4.26, 7.298, 2.085], [0.129, 5.06, 10.996], [10.872, 1.217, 7.496], [7.976, 5.497, 5.313], [6.438, 0.302, 10.378], [6.612, 6.57, 0.723], [7.732, 8.931, 0.944], [1.447, 10.979, 6.02], [1.338, 6.417, 1.644], [3.144, 2.284, 10.657], [9.062, 0.121, 0.484], [0.744, 8.76, 3.539], [9.669, 9.658, 2.511], [10.195, 2.046, 1.815], [1.107, 0.286, 3.279], [9.131, 2.508, 10.565], [2.574, 1.85, 8.092], [6.128, 2.313, 3.698], [3.586, 10.142, 7.018], [2.359, 8.396, 5.568], [5.154, 9.064, 0.078], [7.624, 1.485, 5.627], [3.537, 10.141, 3.761], [7.352, 7.844, 6.327], [7.509, 1.956, 1.509], [5.252, 2.579, 6.11], [2.239, 4.285, 9.276], [5.133, 8.545, 8.448]], "Si": [[2.166, 2.661, 9.453], [6.599, 4.048, 8.925], [9.12, 9.712, 0.991], [8.949, 1.685, 0.852], [3.366, 2.807, 1.067], [6.114, 1.601, 5.128], [6.214, 2.669, 2.152], [10.283, 8.408, 3.331], [5.095, 9.905, 4.191], [7.049, 0.88, 8.958], [7.208, 5.085, 0.787]], "Ta": [[6.412, 6.668, 5.017], [1.027, 7.313, 6.588], [10.735, 8.918, 9.258], [9.431, 1.178, 6.099], [10.621, 5.459, 1.682], [2.192, 0.014, 7.834], [9.036, 8.569, 6.568], [9.091, 4.918, 6.691], [9.958, 2.299, 8.841], [6.047, 8.201, 1.537], [1.295, 4.573, 5.219], [0.533, 2.071, 3.082], [3.017, 5.913, 2.189], [0.638, 5.274, 9.199], [5.161, 10.126, 9.581], [4.081, 8.235, 6.926], [4.708, 4.379, 6.417], [1.818, 10.034, 4.421]]}}, "run_times": ["melt and quench on the learned potential PET-MAD-S 1.6 (with VASP's single points, to correct its pressure), 6 runs (96 to 103 atoms): 4,120 to 8,003 s each on 4 vCPUs (AMD EPYC, Intel Xeon).", "r²SCAN+rVV10 relaxation in VASP, 6 runs (96 to 103 atoms): 398 to 2,305 s each on 16 vCPUs (AMD EPYC).", "r²SCAN response to a field in VASP, 4 runs (96 to 103 atoms): 2,314 to 5,165 s each on 16 vCPUs (AMD EPYC).", "r²SCAN+rVV10 force constants in VASP, 4 runs (96 to 103 atoms): 467 to 1,002 s each on 16 vCPUs (AMD EPYC, Intel Xeon).", "r²SCAN+rVV10 elastic constants in VASP, 6 runs (96 to 103 atoms): 687 to 1,431 s each on 16 vCPUs (AMD EPYC, Intel Xeon).", "HSE06 levels in VASP, 4 runs (96 to 103 atoms): 182 to 307 s each on 16 vCPUs (AMD EPYC, Intel Xeon).", "r²SCAN optical spectrum in VASP, 4 runs (96 to 103 atoms): 480 to 1,192 s each on 16 vCPUs (AMD EPYC).", "r²SCAN response to a field in VASP (again, by damped steps, as the Born charges had missed their sum rule) (96 atoms): 3,139 s on 16 vCPUs (AMD EPYC)."]}